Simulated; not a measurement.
{"material": "amorphous Ga₂Sn₂O₇ on monolayer WSe₂", "family": "amorphous insulators on monolayer channels", "design": {"channel": "WSe2", "host": "Ga", "guest": "Sn", "share": 0.5, "nitrogen": 0}, "what": "one periodic stack of amorphous Ga₂Sn₂O₇ and monolayer WSe₂, with two interfaces", "formula": "Ga24Sn24W12H8O88Se24", "method": "A stack is periodic, with one perfect trigonal prismatic sheet of 12 formula units between the two faces of a film of the insulator. The film was melted and quenched alone by the learned potential PET-MAD, with every mass set to 25 u, and four hydrogens on each face, which extra anions balance (two H₂O in an oxide). Restraints kept it within 21 Å, the anions apart, and each hydrogen on an anion near its face. That potential, with D3's dispersion, laid the sheet on the film and set the stack's height. Then r²SCAN+rVV10 relaxed its atoms for up to about eight steps at Γ, and r²SCAN at one other k-point lined up the sheet and the film's middle by the potentials at their atoms. The insulator's edges are medians over 6 cells of the glass alone, which PET-MAD quenched and r²SCAN relaxed. They are from PBE0 with 1/ε∞ of exact exchange, in one snapshot of PET-MAD's zero-point and 300 K vibrations. The sheet is cut from the 2H crystal, as r²SCAN+rVV10 relaxes that. Its edges are the free sheet's in HSE06, each moved as spin–orbit coupling moves r²SCAN's. The code is our DFT code, but for the crystal, the spin–orbit shifts and the glass's ε∞, which are VASP's.", "check_against_measurements": {"summary": "This method failed its check, against 20 barriers for holes by photoemission on MoS₂ and WS₂ of one or more layers. A change of insulator was 1.31 eV off (root mean square), where 0.5 was allowed and predicting no change gives 1.28. The values were 1.0 eV off, and the worst, one each of TiO₂ and ZnO, 2.5 eV. Three changes of channel on silica were 0.95 eV off, against 0.57. Six conduction edges by internal photoemission were from 0.4 eV too low to 1.4 eV too high. These figures are from before hydrogen was tethered to the anions in the melt. The channel's gap, which the barrier for electrons subtracts, is unchecked, as are the density, the permittivity and the bonds.", "properties": {}}, "caveats": ["The barriers rest on the dipoles of the film's faces, which the potential and the assumed amount of hydrogen set, and the standard errors leave that out. The potential feels no long-range field, and nothing keeps a film unpolarised. So a stack's barriers are for the film's middle, between faces whose own can differ by 2 eV. An insulator that is grown on a sheet may meet it quite differently, and its screening of the sheet's gap isn't included.", "A stack has a gap if r²SCAN gives it over 0.3 eV at its one k-point. The others are averaged in, and the mean is unsound if they are the majority.", "By our own rule, a cell is partly crystallised if its cations' strongest Bragg peak is over half a perfect crystal's. Glassy ones have 0.15 to 0.4 of it, and some lie between.", "The hybrid's gaps of these glasses can miss those of real films by about 2 eV either way. Silica's is 9.9 eV against a measured 8.9 (Afanas'ev and Stesmans, 2000).", "The quick quench leaves defects in some films, such as molecules of water, or silicon with under four anions."], "this_stack": {"electron_barrier_ev": -1.608, "hole_barrier_ev": 3.224, "r2scan_gap_at_one_k_point_ev": 0.697}, "mean_of_all_stacks": {"electron_barrier_ev": -1.832, "hole_barrier_ev": 3.447, "percent_with_a_gap": 56.25}, "partly_crystallised": false, "strongest_bragg_peak_of_the_cations": 0.256, "closest_pair_across_without_hydrogen": {"atoms": "Se–O", "angstrom": 2.95}, "hydrogens_on_no_anion": 0, "oxygens_with_two_or_more_hydrogens": 0, "quench_ps": 15.6, "structure_from_learned_potential": {"lattice_angstrom": [[11.424, 0.0, 0.0], [-5.712, 9.894, 0.0], [0.0, 0.0, 24.732]], "sites_fractional": [["W", 0.1905, 0.686, 0.0706], ["Se", 0.8605, 0.3555, 0.002], ["Se", 0.8572, 0.3539, 0.1364], ["W", 0.3574, 0.0212, 0.0692], ["Se", 0.0259, 0.6873, 0.0024], ["Se", 0.024, 0.6877, 0.1372], ["W", 0.1917, 0.1881, 0.0695], ["Se", 0.8598, 0.8549, 0.0014], ["Se", 0.8588, 0.8555, 0.1363], ["W", 0.3583, 0.52, 0.0706], ["Se", 0.026, 0.1894, 0.0019], ["Se", 0.0249, 0.1872, 0.137], ["W", 0.5283, 0.8548, 0.0698], ["Se", 0.1922, 0.5208, 0.0033], ["Se", 0.1915, 0.5204, 0.1381], ["W", 0.5251, 0.3559, 0.0688], ["Se", 0.1919, 0.0216, 0.002], ["Se", 0.1917, 0.0212, 0.1367], ["W", 0.6932, 0.6889, 0.0688], ["Se", 0.3577, 0.3547, 0.0023], ["Se", 0.359, 0.3534, 0.1371], ["W", 0.859, 0.0218, 0.0688], ["Se", 0.5254, 0.6861, 0.003], ["Se", 0.5269, 0.688, 0.1373], ["W", 0.6931, 0.1881, 0.0682], ["Se", 0.3596, 0.8529, 0.0042], ["Se", 0.3597, 0.8549, 0.1365], ["W", 0.8587, 0.5217, 0.0694], ["Se", 0.5251, 0.1882, 0.0016], ["Se", 0.5248, 0.1869, 0.1348], ["W", 0.0255, 0.8546, 0.0692], ["Se", 0.6933, 0.5215, 0.0016], ["Se", 0.6915, 0.5238, 0.1353], ["W", 0.0255, 0.3546, 0.0701], ["Se", 0.6923, 0.0209, 0.0012], ["Se", 0.6937, 0.0233, 0.1356], ["O", 0.1119, 0.0382, 0.6956], ["O", 0.6782, 0.8276, 0.7306], ["O", 0.1439, 0.2801, 0.6359], ["O", 0.8211, 0.3074, 0.774], ["O", 0.6733, 0.697, 0.5577], ["Ga", 0.85, 0.1572, 0.7897], ["O", 0.4085, 0.0719, 0.7543], ["O", 0.1925, 0.7166, 0.361], ["O", 0.1114, 0.83, 0.6159], ["O", 0.3928, 0.8844, 0.2778], ["Sn", 0.063, 0.9558, 0.4923], ["Ga", 0.3008, 0.3692, 0.7741], ["Ga", 0.799, 0.3972, 0.2751], ["Sn", 0.8518, 0.4281, 0.5483], ["Ga", 0.2358, 0.6801, 0.8659], ["Sn", 0.8933, 0.4276, 0.8433], ["O", 0.88, 0.0137, 0.8164], ["Ga", 0.5529, 0.4188, 0.2887], ["O", 0.9428, 0.6816, 0.3862], ["Sn", 0.0353, 0.0288, 0.7707], ["O", 0.1753, 0.6799, 0.4782], ["O", 0.5202, 0.4261, 0.8958], ["Sn", 0.3153, 0.9695, 0.8221], ["O", 0.2065, 0.1295, 0.5843], ["O", 0.1175, 0.6763, 0.7338], ["O", 0.4609, 0.0747, 0.5642], ["Sn", 0.2353, 0.3334, 0.4518], ["Ga", 0.5531, 0.8728, 0.3005], ["Ga", 0.6176, 0.6699, 0.3753], ["O", 0.6589, 0.3846, 0.2295], ["Sn", 0.9602, 0.8632, 0.3659], ["Sn", 0.0891, 0.3712, 0.6901], ["Sn", 0.6339, 0.9434, 0.4358], ["O", 0.2225, 0.4773, 0.7492], ["O", 0.0575, 0.2898, 0.4109], ["O", 0.2795, 0.4118, 0.8494], ["O", 0.95, 0.4608, 0.3805], ["O", 0.4455, 0.8894, 0.4649], ["O", 0.9711, 0.5218, 0.2668], ["Sn", 0.0541, 0.6576, 0.6566], ["Ga", 0.5624, 0.3055, 0.8639], ["O", 0.0956, 0.1415, 0.4778], ["Sn", 0.3639, 0.5055, 0.3061], ["Ga", 0.2743, 0.6699, 0.7417], ["O", 0.8802, 0.8156, 0.7665], ["O", 0.7299, 0.3456, 0.8885], ["O", 0.8633, 0.0942, 0.6136], ["O", 0.9197, 0.3249, 0.5084], ["O", 0.2435, 0.2855, 0.3075], ["Ga", 0.595, 0.9205, 0.7057], ["Ga", 0.793, 0.7468, 0.697], ["O", 0.4356, 0.1186, 0.8702], ["O", 0.9909, 0.1937, 0.7383], ["Sn", 0.6217, 0.1974, 0.7491], ["O", 0.4672, 0.4834, 0.2455], ["O", 0.3197, 0.7842, 0.8045], ["O", 0.9431, 0.9601, 0.5537], ["O", 0.4777, 0.3518, 0.5922], ["Ga", 0.1334, 0.7501, 0.544], ["O", 0.3774, 0.0345, 0.3706], ["O", 0.7404, 0.5182, 0.5719], ["Sn", 0.3579, 0.6752, 0.4635], ["O", 0.6401, 0.7454, 0.8578], ["O", 0.3002, 0.519, 0.4175], ["O", 0.1516, 0.9428, 0.3111], ["O", 0.1258, 0.9066, 0.7939], ["Ga", 0.0816, 0.5466, 0.3238], ["Sn", 0.7741, 0.639, 0.5057], ["O", 0.4322, 0.7073, 0.5374], ["O", 0.6727, 0.9622, 0.2484], ["Sn", 0.2645, 0.1371, 0.3497], ["O", 0.2233, 0.1788, 0.7867], ["Ga", 0.9738, 0.0963, 0.42], ["O", 0.9263, 0.3664, 0.6627], ["O", 0.72, 0.2616, 0.5884], ["O", 0.4144, 0.5245, 0.6213], ["O", 0.8121, 0.1022, 0.4207], ["O", 0.7212, 0.471, 0.3227], ["Ga", 0.3028, 0.1385, 0.7164], ["Ga", 0.2992, 0.3333, 0.5884], ["O", 0.0944, 0.5132, 0.8658], ["O", 0.3649, 0.0909, 0.6548], ["O", 0.3078, 0.8006, 0.5881], ["O", 0.4854, 0.5109, 0.7808], ["O", 0.6191, 0.3212, 0.6889], ["O", 0.0196, 0.5803, 0.5802], ["O", 0.5905, 0.3386, 0.7887], ["O", 0.7738, 0.7873, 0.3392], ["O", 0.1954, 0.4999, 0.2943], ["O", 0.3265, 0.2483, 0.4155], ["O", 0.2166, 0.9355, 0.5229], ["O", 0.8532, 0.8789, 0.6462], ["O", 0.9107, 0.6697, 0.6989], ["Sn", 0.7813, 0.4942, 0.3978], ["Sn", 0.5714, 0.1589, 0.3472], ["Ga", 0.9927, 0.7221, 0.7703], ["O", 0.7194, 0.2177, 0.2932], ["O", 0.6858, 0.5904, 0.4328], ["O", 0.3888, 0.6675, 0.8909], ["O", 0.1883, 0.5723, 0.657], ["Ga", 0.1055, 0.7373, 0.4234], ["Sn", 0.7519, 0.8976, 0.5793], ["O", 0.638, 0.0965, 0.6769], ["Ga", 0.2699, 0.8837, 0.3286], ["Ga", 0.7995, 0.1999, 0.6387], ["O", 0.1285, 0.9116, 0.4196], ["O", 0.9744, 0.7495, 0.5061], ["Sn", 0.4871, 0.5564, 0.859], ["Ga", 0.5587, 0.4316, 0.7298], ["O", 0.5826, 0.9829, 0.3615], ["O", 0.231, 0.836, 0.8902], ["Sn", 0.3767, 0.6758, 0.6198], ["O", 0.9098, 0.2507, 0.8576], ["Sn", 0.8937, 0.3054, 0.4303], ["O", 0.5614, 0.7469, 0.4314], ["O", 0.6964, 0.2801, 0.4083], ["O", 0.3744, 0.3243, 0.7103], ["Ga", 0.7382, 0.8377, 0.8005], ["Sn", 0.4852, 0.9171, 0.5475], ["Ga", 0.5895, 0.5393, 0.6077], ["O", 0.8947, 0.907, 0.4409], ["O", 0.4173, 0.7722, 0.6972], ["O", 0.0474, 0.0673, 0.3578], ["O", 0.6437, 0.579, 0.6804], ["Ga", 0.2657, 0.9992, 0.5938], ["O", 0.5768, 0.8653, 0.6179], ["O", 0.9137, 0.6034, 0.824], ["O", 0.4949, 0.7059, 0.3243], ["O", 0.2877, 0.4066, 0.5245], ["O", 0.504, 0.4926, 0.3521], ["O", 0.6759, 0.9702, 0.5193], ["O", 0.4595, 0.2352, 0.3099], ["O", 0.6562, 0.0416, 0.7742], ["Sn", 0.0304, 0.0664, 0.6252], ["Sn", 0.5397, 0.2258, 0.619], ["O", 0.8252, 0.4942, 0.477], ["H", 0.1499, 0.2612, 0.3114], ["H", 0.7107, 0.0571, 0.2577], ["H", 0.6035, 0.2912, 0.219], ["H", 0.3714, 0.8736, 0.2396], ["H", 0.9923, 0.2619, 0.8727], ["H", 0.2764, 0.8779, 0.9238], ["H", 0.4691, 0.7561, 0.8875], ["H", 0.2133, 0.4422, 0.8532]]}, "structure_after_r2scan": {"lattice_angstrom": [[11.424, 0.0, 0.0], [-5.712, 9.894, 0.0], [0.0, 0.0, 24.732]], "sites_fractional": [["W", 0.1917, 0.769, 0.068], ["Se", 0.8605, 0.4382, 0.9991], ["Se", 0.8609, 0.4365, 0.1336], ["W", 0.3563, 0.1022, 0.0665], ["Se", 0.0258, 0.7702, 0.0], ["Se", 0.0248, 0.77, 0.1352], ["W", 0.1934, 0.2705, 0.066], ["Se", 0.8592, 0.9363, 0.9996], ["Se", 0.86, 0.9377, 0.135], ["W", 0.3594, 0.6038, 0.0671], ["Se", 0.0258, 0.27, 0.999], ["Se", 0.0273, 0.2708, 0.1339], ["W", 0.5295, 0.9385, 0.0683], ["Se", 0.1938, 0.6053, 0.9997], ["Se", 0.1924, 0.6025, 0.1352], ["W", 0.5263, 0.4391, 0.0663], ["Se", 0.1918, 0.1027, 0.9984], ["Se", 0.1921, 0.1046, 0.1345], ["W", 0.694, 0.7698, 0.0678], ["Se", 0.3604, 0.4389, 0.9989], ["Se", 0.3587, 0.4365, 0.1341], ["W", 0.8589, 0.1035, 0.0669], ["Se", 0.5288, 0.7721, 0.001], ["Se", 0.5265, 0.7693, 0.1355], ["W", 0.6941, 0.2698, 0.066], ["Se", 0.3614, 0.937, 0.0019], ["Se", 0.3596, 0.9372, 0.1349], ["W", 0.8586, 0.6036, 0.0672], ["Se", 0.5257, 0.2697, 0.9997], ["Se", 0.5231, 0.2683, 0.1313], ["W", 0.0263, 0.9375, 0.0671], ["Se", 0.6932, 0.6045, 0.999], ["Se", 0.6919, 0.6023, 0.1353], ["W", 0.0273, 0.4378, 0.0664], ["Se", 0.6931, 0.1031, 0.9987], ["Se", 0.695, 0.1063, 0.135], ["O", 0.1082, 0.0124, 0.6961], ["O", 0.6788, 0.8052, 0.7296], ["O", 0.1408, 0.2564, 0.6354], ["O", 0.8178, 0.2813, 0.7739], ["O", 0.672, 0.6768, 0.5587], ["Ga", 0.8483, 0.1318, 0.7889], ["O", 0.4049, 0.0439, 0.7558], ["O", 0.2009, 0.7032, 0.3628], ["O", 0.1105, 0.8039, 0.6176], ["O", 0.3911, 0.8619, 0.2768], ["Sn", 0.0647, 0.9369, 0.4938], ["Ga", 0.2982, 0.3442, 0.7738], ["Ga", 0.804, 0.3913, 0.2744], ["Sn", 0.8469, 0.4045, 0.5493], ["Ga", 0.2321, 0.6512, 0.8694], ["Sn", 0.8892, 0.3998, 0.8441], ["O", 0.8779, 0.988, 0.8149], ["Ga", 0.5581, 0.4094, 0.2888], ["O", 0.9476, 0.666, 0.3874], ["Sn", 0.0329, 0.9998, 0.7713], ["O", 0.1753, 0.6601, 0.4791], ["O", 0.5149, 0.3978, 0.896], ["Sn", 0.3121, 0.9392, 0.8235], ["O", 0.2042, 0.1041, 0.5861], ["O", 0.1165, 0.6495, 0.7342], ["O", 0.4596, 0.0508, 0.5658], ["Sn", 0.2406, 0.3153, 0.4526], ["Ga", 0.5569, 0.8602, 0.2987], ["Ga", 0.6229, 0.6572, 0.3757], ["O", 0.6763, 0.4036, 0.2302], ["Sn", 0.9666, 0.8484, 0.3668], ["Sn", 0.0873, 0.3483, 0.6897], ["Sn", 0.6339, 0.9283, 0.4354], ["O", 0.2222, 0.4542, 0.7482], ["O", 0.0609, 0.2726, 0.4136], ["O", 0.2755, 0.3843, 0.848], ["O", 0.9565, 0.4472, 0.3837], ["O", 0.4448, 0.8712, 0.4651], ["O", 0.9768, 0.5177, 0.2704], ["Sn", 0.0514, 0.6296, 0.6572], ["Ga", 0.5568, 0.2763, 0.8655], ["O", 0.1029, 0.1234, 0.4784], ["Sn", 0.3674, 0.4932, 0.3077], ["Ga", 0.2742, 0.6458, 0.7446], ["O", 0.8768, 0.7874, 0.7666], ["O", 0.7251, 0.3155, 0.8882], ["O", 0.8585, 0.0697, 0.6173], ["O", 0.9164, 0.3031, 0.5095], ["O", 0.2474, 0.2701, 0.3084], ["Ga", 0.5923, 0.8961, 0.7059], ["Ga", 0.7916, 0.722, 0.6968], ["O", 0.4311, 0.0897, 0.8709], ["O", 0.9883, 0.1709, 0.7369], ["Sn", 0.6178, 0.1718, 0.7505], ["O", 0.468, 0.4715, 0.2472], ["O", 0.3175, 0.7562, 0.8068], ["O", 0.9423, 0.9463, 0.5532], ["O", 0.4754, 0.3269, 0.5944], ["Ga", 0.1301, 0.727, 0.545], ["O", 0.3831, 0.0218, 0.3695], ["O", 0.7358, 0.4954, 0.5725], ["Sn", 0.3594, 0.6583, 0.4632], ["O", 0.6371, 0.7166, 0.8567], ["O", 0.3039, 0.501, 0.4186], ["O", 0.1544, 0.9259, 0.3126], ["O", 0.1231, 0.8789, 0.794], ["Ga", 0.0858, 0.5331, 0.326], ["Sn", 0.7731, 0.6194, 0.5071], ["O", 0.4303, 0.6855, 0.5374], ["O", 0.6703, 0.951, 0.2451], ["Sn", 0.2701, 0.1236, 0.3492], ["O", 0.2195, 0.1518, 0.7866], ["Ga", 0.9775, 0.0791, 0.4216], ["O", 0.924, 0.3459, 0.6636], ["O", 0.7175, 0.2391, 0.5896], ["O", 0.4138, 0.5027, 0.6219], ["O", 0.8151, 0.0845, 0.423], ["O", 0.7215, 0.4519, 0.326], ["Ga", 0.2998, 0.1123, 0.7182], ["Ga", 0.298, 0.3081, 0.5897], ["O", 0.0906, 0.4852, 0.8631], ["O", 0.3623, 0.065, 0.6567], ["O", 0.3072, 0.7782, 0.5889], ["O", 0.4832, 0.4855, 0.7812], ["O", 0.6165, 0.2965, 0.6903], ["O", 0.0143, 0.5565, 0.5803], ["O", 0.5839, 0.3103, 0.7898], ["O", 0.78, 0.7733, 0.3402], ["O", 0.1945, 0.4787, 0.2981], ["O", 0.334, 0.2344, 0.4152], ["O", 0.2157, 0.913, 0.5248], ["O", 0.8535, 0.8521, 0.645], ["O", 0.9084, 0.643, 0.6988], ["Sn", 0.7863, 0.4789, 0.3996], ["Sn", 0.5777, 0.149, 0.346], ["Ga", 0.9897, 0.6941, 0.7705], ["O", 0.7225, 0.2099, 0.291], ["O", 0.6891, 0.5746, 0.4338], ["O", 0.3858, 0.6366, 0.8909], ["O", 0.1847, 0.5454, 0.654], ["Ga", 0.1106, 0.7215, 0.424], ["Sn", 0.7507, 0.877, 0.58], ["O", 0.6324, 0.0724, 0.6768], ["Ga", 0.275, 0.8685, 0.3285], ["Ga", 0.7964, 0.1782, 0.6406], ["O", 0.133, 0.8945, 0.4218], ["O", 0.9725, 0.7314, 0.5088], ["Sn", 0.4827, 0.5286, 0.8599], ["Ga", 0.5558, 0.4066, 0.731], ["O", 0.5893, 0.9719, 0.3607], ["O", 0.2266, 0.8071, 0.8907], ["Sn", 0.3752, 0.6532, 0.6206], ["O", 0.9046, 0.2221, 0.8564], ["Sn", 0.8968, 0.2876, 0.4311], ["O", 0.5654, 0.7327, 0.432], ["O", 0.7008, 0.2628, 0.4089], ["O", 0.3713, 0.2982, 0.7105], ["Ga", 0.7351, 0.8111, 0.8002], ["Sn", 0.4839, 0.8946, 0.5482], ["Ga", 0.5872, 0.5156, 0.6086], ["O", 0.8991, 0.8898, 0.4416], ["O", 0.4144, 0.7465, 0.6983], ["O", 0.0531, 0.0521, 0.3595], ["O", 0.6418, 0.554, 0.6813], ["Ga", 0.2633, 0.9736, 0.596], ["O", 0.5749, 0.8415, 0.6188], ["O", 0.9064, 0.5729, 0.8227], ["O", 0.4992, 0.695, 0.3253], ["O", 0.2926, 0.3844, 0.5256], ["O", 0.5079, 0.4805, 0.3534], ["O", 0.6742, 0.9504, 0.52], ["O", 0.4647, 0.2243, 0.3095], ["O", 0.6537, 0.0154, 0.7734], ["Sn", 0.0277, 0.0433, 0.6263], ["Sn", 0.5367, 0.2003, 0.6209], ["O", 0.826, 0.4763, 0.4786], ["H", 0.1528, 0.2443, 0.3092], ["H", 0.7112, 0.0466, 0.254], ["H", 0.6224, 0.323, 0.2089], ["H", 0.3871, 0.886, 0.2396], ["H", 0.971, 0.219, 0.8794], ["H", 0.2658, 0.8522, 0.9251], ["H", 0.4652, 0.7264, 0.8927], ["H", 0.2049, 0.4085, 0.8533]]}, "definitions": "The barrier for holes is the channel's valence edge less the insulator's, and that for electrons is the insulator's conduction edge less the channel's. By our own rule, the glass's valence edge passes over one filled level for every 20 anions, which in oxides usually puts it 0.2 to 0.7 eV under the highest, and with nitrogen can put it further. Its conduction edge passes over up to as many empty levels that are spread over fewer than ten atoms.", "run_times": ["r²SCAN and HSE06 on the channel in our DFT code, 2 runs (3 to 12 atoms): 24 to 45 s each on 16 vCPUs (AMD EPYC, Intel Xeon).", "melt, quench and vibrations of the glass with PET-MAD, 6 runs (121 atoms): 1,995 to 3,324 s each on 4 vCPUs (AMD EPYC).", "r²SCAN relaxation of the glass in our DFT code, 6 runs (121 atoms): 168 to 764 s each on 16 vCPUs (AMD EPYC, Intel Xeon).", "levels of the glass in our DFT code, once with HSE06 and twice with dielectric-dependent PBE0, 6 runs (121 atoms): 390 to 684 s each on 16 vCPUs (AMD EPYC, Intel Xeon).", "melt and quench of the film with PET-MAD, 16 runs (144 atoms): 1,866 to 4,532 s each on 4 vCPUs (AMD EPYC).", "relaxation of the sheet on the film with PET-MAD and D3, 16 runs (180 atoms): 443 to 1,261 s each on 4 vCPUs (AMD EPYC).", "r²SCAN+rVV10 relaxation of the stack in our DFT code, 16 runs (180 atoms): 93 to 167 s each on 16 vCPUs (AMD EPYC, Intel Xeon)."]}